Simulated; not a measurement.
{"formula": "Ca2BiInO6", "space_group": "R-3", "property": "band gap under pressure", "method": {"name": "r²SCAN, from cells of slightly less and more volume with the shape and atoms relaxed, at 0 K", "program": "dft", "known_error": "In our tests of r²SCAN on nine mostly stiff crystals without moments, the gap's dE/d ln V was on average 1.0 eV from the measured one and its dE/dP 7 meV per GPa, though a soft crystal's error per GPa can be many times that."}, "notes": ["The slopes leave out spin–orbit coupling, which can change them.", "The remaining notes are on the crystal's structure and ground state.", "The gap of an oxide of Zn, Cd, In or tetravalent Sn in r²SCAN is often half the real one."], "caution": "Some of these results are doubtful; see the notes after them.", "values": {"gap_slope_with_pressure_meV_per_GPa": null, "gap_slope_with_log_volume_eV": null, "least_direct_gap_slope_with_log_volume_eV": -5.32, "hydrostatic_bulk_modulus_GPa": 118}, "structure": {"cell": {"a": 5.766, "c": 14.188}, "sites": [["Ca", "6c", 0, 0, 0.2281], ["Bi", "3a", 0, 0, 0], ["In", "3b", 0, 0, 0.5], ["O", "18f", 0.0183, 0.4055, 0.7549]], "relaxed_in": "r²SCAN", "starting_structure": "a calculated one, made by putting other elements into a structure from the Materials Project or the Crystallography Open Database and relaxing it with the learned potential PET-OMat"}, "ground_state": {"method": "r²SCAN", "program": "dft", "energy_above_hull_meV_per_atom": 43, "band_gap_eV": 1.72, "band_gap_with_spin_orbit_eV": 1.74, "magnetic_order": "none"}, "notes_on_the_results": {"notes": ["With 2% less and more volume (steps of 0.02 in ln V), and the shape and atoms relaxed, the pressure changes by +2.46 and −2.27 GPa, which is a bulk modulus of 118 GPa. Each 1% of volume changes a by 0.21% and c by 0.58%.", "The r²SCAN gap changes by +121 meV when squeezed and by −146 meV when stretched. Those make no single slope. The squeezed side alone gives a dE/d ln V of −6.04 eV and the stretched side −7.30, and neither counts as a result.", "The least direct gap changes by +108 meV when squeezed and by −104 meV when stretched, so its dE/d ln V is −5.32 eV and its dE/dP is 45.0 meV per GPa.", "The remaining notes are on the crystal's structure and ground state.", "The crystal lies 43 meV per atom above another structure of this formula, one from Alexandria in space group P2_1/c."]}, "run_times": {"this_property": ["r²SCAN relaxation in a fixed cell, 5 runs (10 atoms, 7×7×7 k-mesh): from 6 s (1 step) to 10 s (4 steps) on 16 vCPUs, summing to 39 s.", "r²SCAN single point with band energies, 3 runs (10 atoms, 4×4×4 k-mesh, bands at 44 k-points): 11 to 12 s each on 4 vCPUs (Intel Xeon), summing to 34 s.", "Together these used 13 vCPU-minutes."]}}